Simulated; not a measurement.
{"formula": "LaAgSn2Se4", "space_group": "P2/m", "property": "band gap under pressure", "method": {"name": "r²SCAN+rVV10, from cells of slightly less and more volume with the shape and atoms relaxed, at 0 K", "program": "dft", "known_error": "In our tests of r²SCAN on nine mostly stiff crystals without moments, the gap's dE/d ln V was on average 1.0 eV from the measured one and its dE/dP 7 meV per GPa, though a soft crystal's error per GPa can be many times that."}, "notes": ["The slopes leave out spin–orbit coupling, which can change them.", "The remaining notes are on the crystal's structure and ground state.", "r²SCAN+rVV10 puts Cu's and Ag's filled d levels too high, so such a compound's gap is typically 0.6 to 1.1 eV too narrow, and can close."], "caution": "Some of these results are doubtful; see the notes after them.", "structure": {"cell": {"a": 7.057, "b": 4.257, "c": 7.547, "beta": 109.54}, "sites": [["Ag", "1a", 0, 0, 0], ["La", "1e", 0.5, 0.5, 0], ["Sn", "1f", 0, 0.5, 0.5], ["Sn", "1g", 0.5, 0, 0.5], ["Se", "2m", 0.2489, 0, 0.7517], ["Se", "2n", 0.2433, 0.5, 0.243]], "relaxed_in": "r²SCAN+rVV10", "starting_structure": "a calculated one from the Alexandria database"}, "values": {"gap_slope_with_pressure_meV_per_GPa": -15.2, "gap_slope_with_log_volume_eV": 0.86, "least_direct_gap_slope_with_log_volume_eV": null, "hydrostatic_bulk_modulus_GPa": 57.0}, "ground_state": {"method": "r²SCAN+rVV10", "program": "dft", "energy_above_hull_meV_per_atom": 121, "band_gap_eV": 0.8, "band_gap_with_spin_orbit_eV": 0.77, "magnetic_order": "none"}, "notes_on_the_results": {"notes": ["With 2% less and more volume (steps of 0.02 in ln V), and the shape and atoms relaxed, the pressure changes by +1.19 and −1.09 GPa, which is a bulk modulus of 57.0 GPa. Each 1% of volume changes a by 0.50%, b by 0.32% and c by 0.17%, and the angles too.", "The r²SCAN+rVV10 gap changes by −20 meV when squeezed and by +15 meV when stretched, so dE/d ln V is 0.86 eV and dE/dP is −15.2 meV per GPa.", "The least direct gap changes by −47 meV when squeezed and by +38 meV when stretched. Those make no single slope. The squeezed side alone gives a dE/d ln V of 2.35 eV and the stretched side 1.91, and neither counts as a result.", "A slope of under 1 eV in the volume is within the method's error, so even its sign is unsure."]}, "run_times": {"this_property": ["r²SCAN+rVV10 relaxation in a fixed cell, 7 runs (8 atoms, 200 k-points): from 10 s (2 steps) to 24 s (3 steps) on 16 vCPUs, summing to 1.7 min.", "r²SCAN+rVV10 single point with band energies, 3 runs (8 atoms, bands at 56 k-points): from 6 s (96 k-points) to 8 s (120 k-points) on 16 vCPUs, summing to 21 s.", "Together these used 33 vCPU-minutes."]}}